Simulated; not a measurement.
{"formula": "Sc2MnFe2", "space_group": "Pmmn", "property": "Bader charges", "method": {"name": "r²SCAN, with Bader's analysis of the density", "program": "our DFT code", "known_error": "In our tests on over 100 crystals, our DFT code's and VASP's mean charges of an element differed by 0.01 e in the median, and by about 0.3 e at most, in perchlorates, where our DFT code's match a calculation with all the electrons."}, "notes": ["A Bader charge is not an oxidation state: in a salt it's usually smaller, and in an alloy it also counts how the atoms share the space.", "Our own script averages the atoms' charges, and gives any maximum of the density on a bond between two like atoms of a non-metal or metalloid to those atoms.", "Electrons between the atoms, as in an electride, count as an atom's unless the density has a maximum there.", "The remaining notes are on the crystal's structure and ground state.", "r²SCAN puts the magnetic metals Cr, Fe and Co too low in energy beside many of their compounds, so one that has been made can seem unstable, most of all where that element is among its competing phases.", "A non-collinear magnetic order, of which none was calculated, may be lower.", "r²SCAN can give a metal moments that are too large, or that the real one lacks, and can choose the wrong order."], "caution": "The crystal's structure or ground state is in some doubt; see the notes after the results.", "structure": {"origin_choice": 2, "cell": {"a": 5.094, "b": 8.028, "c": 4.105}, "sites": [["Sc", "4e", 0.25, 0.5507, 0.2241], ["Mn", "2a", 0.25, 0.25, 0.7775], ["Fe", "4f", 0.5123, 0.25, 0.2732]], "relaxed_in": "r²SCAN", "starting_structure": "a guess, made by putting other elements into a known structure and scaling its cell"}, "values": {"mean_charges_e": {"Sc": 1.44, "Mn": -0.48, "Fe": -1.2}, "mean_basin_volumes_Å3": {"Sc": 12.0, "Mn": 18.8, "Fe": 20.5}}, "ground_state": {"method": "r²SCAN", "program": "our DFT code", "energy_above_hull_meV_per_atom": 162, "magnetic_order": "antiferromagnetic"}, "notes_on_the_results": {"notes": ["The remaining notes are on the crystal's structure and ground state.", "The crystal's relaxation began in space group Immm with 5 atoms in the primitive cell, and didn't keep that symmetry.", "Against the structure on which the magnetic orders were first compared, the lowest one's relaxation strains the crystal by up to 3.4% and shifts atoms by up to 0.12 Å."]}, "run_times": {"this_property": ["Our DFT code, r²SCAN single point with Bader charges (20 atoms, 240 k-points, spin-polarised): 68 s on 16 vCPUs (AMD EPYC)."]}}